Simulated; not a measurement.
{"formula": "BaSrSnSe4", "space_group": "Ama2", "property": "band gap under pressure", "method": {"name": "r²SCAN+rVV10, from cells of slightly less and more volume with the shape and atoms relaxed, at 0 K", "program": "dft", "known_error": "In our tests of r²SCAN on nine mostly stiff crystals without moments, the gap's dE/d ln V was on average 1.0 eV from the measured one and its dE/dP 7 meV per GPa, though a soft crystal's error per GPa can be many times that."}, "notes": ["The slopes leave out spin–orbit coupling, which can change them.", "The remaining notes are on the crystal's structure and ground state.", "The gap in r²SCAN+rVV10 is typically 20 to 30% too narrow, by our tests.", "With spin–orbit coupling a gap in r²SCAN+rVV10 is usually too narrow, so it needn't be nearer the real one than the gap without."], "caution": "Some of these results are doubtful; see the notes after them.", "values": {"gap_slope_with_pressure_meV_per_GPa": null, "gap_slope_with_log_volume_eV": null, "least_direct_gap_slope_with_log_volume_eV": -0.9, "hydrostatic_bulk_modulus_GPa": 27.9}, "structure": {"cell": {"a": 10.942, "b": 10.936, "c": 7.542}, "sites": [["Ba", "4a", 0, 0, 0], ["Sr", "4b", 0.25, 0.1944, 0.4575], ["Sn", "4b", 0.25, 0.2788, 0.9792], ["Se", "4b", 0.25, 0.0758, 0.8113], ["Se", "4b", 0.25, 0.4396, 0.7395], ["Se", "8c", 0.0605, 0.2785, 0.1739]], "relaxed_in": "r²SCAN+rVV10", "starting_structure": "a calculated one, made by putting other elements into a structure from the Materials Project or the Crystallography Open Database and relaxing it with the learned potential PET-OMat"}, "ground_state": {"method": "r²SCAN+rVV10", "program": "dft", "energy_above_hull_meV_per_atom": 20, "band_gap_eV": 2.39, "band_gap_with_spin_orbit_eV": 2.27, "magnetic_order": "none"}, "notes_on_the_results": {"notes": ["With 2% less and more volume (steps of 0.02 in ln V), and the shape and atoms relaxed, the pressure changes by +0.58 and −0.53 GPa, which is a bulk modulus of 27.9 GPa. Each 1% of volume changes a by 0.45%, b by 0.42% and c by 0.13%.", "The r²SCAN+rVV10 gap changes by +5 meV when squeezed and by −19 meV when stretched. Those make no single slope, as the bottom of the conduction bands moves to another k-point when squeezed. The squeezed side alone gives a dE/d ln V of −0.27 eV and the stretched side −0.93, and neither counts as a result.", "The least direct gap changes by +18 meV when squeezed and by −19 meV when stretched, so its dE/d ln V is −0.90 eV and its dE/dP is 32.4 meV per GPa.", "Its elastic constants didn't settle whether the structure is mechanically stable, and these results are for it with its symmetry kept.", "A slope of under 1 eV in the volume is within the method's error, so even its sign is unsure."]}, "run_times": {"this_property": ["r²SCAN+rVV10 relaxation in a fixed cell, 6 runs (14 atoms, 96 k-points): from 15 s (1 step) to 46 s (5 steps) on 16 vCPUs (AMD EPYC), summing to 3.0 min.", "r²SCAN+rVV10 single point with band energies, 3 runs (14 atoms, bands at 23 k-points): from 8 s to 9 s (both of those: 32 k-points) on 16 vCPUs (AMD EPYC), summing to 25 s.", "Together these used 55 vCPU-minutes."]}}